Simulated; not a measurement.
{"series": "On ScF₃(100) at its fivefold site, one Sc atom takes one tfac after another", "what_changes": "their number", "about": "These values are gathered from the members' own records, and the series may have further members that aren't given here. A pair of members is compared in the methods that have both. The methods disagree on it if two put it in opposite orders, each by more than any stated margin, and it's otherwise too close to tell if one is within that margin. Signs are counted likewise. A percentage is null where the mean size is within the margin. Agreement between methods doesn't show that they're right.", "quantities": [{"quantity": "the energy to take up the last ligand from its acid, in eV", "methods_and_checks": ["A model of a step in thermal atomic layer etching. Materials and reagents are varied systematically, so this pair needn't be a known or workable etch. Each value is the energy of its equation's right side less the left, so a large positive one is a very unfavourable step. What isn't in square brackets is a gas. Each gas is the one written molecule, though some would condense or form dimers, as those of Al and Ga do strongly. Plane-wave PAW DFT, with no zero-point terms. Learned potentials proposed the structures, r²SCAN+rVV10 converged them, and any other method is a single point on those. RPBE has no dispersion term, so can put a state that dispersion binds, as it does a large adsorbed molecule, far too high. This sort missed our check against the temperatures at which chlorosilanes and TiCl₄ begin to etch fluoride powders, which tests only an order. Over 17 cases, the energy of an atom's whole removal from one flat face in r²SCAN+rVV10 put 28 of 38 like pairs (74%) in the measured order, where the mark was 75% and chance gives 50%. Those cases rest on seven slabs, and no other ligand or sort of surface was tested. With two or more ligands on the atom, one search alone can miss a far lower form. "], "members": [{"member": "1", "note": "[surface] + Htfac → [Sc with 1 tfac] + HF. tfac is trifluoroacetylacetonate. Its own record lists a doubt.", "r²SCAN+rVV10": -1.1, "HSE06-D3(BJ)": -0.99, "rev-vdW-DF2": -0.81, "RPBE": 0.16, "ωB97M-V": -1.2}, {"member": "2", "note": "[Sc with 1 tfac] + Htfac → [Sc with 2 tfac] + HF. tfac is trifluoroacetylacetonate. By a learned potential, the surface with 2 tfac on its Sc atom and 2 F fewer is metastable by about 1.3 eV. Its own record lists a doubt.", "r²SCAN+rVV10": 0.42, "HSE06-D3(BJ)": 0.65, "rev-vdW-DF2": 0.65, "RPBE": 1.85, "ωB97M-V": 0.3}, {"member": "3", "note": "[Sc with 2 tfac] + Htfac → [Sc with 3 tfac] + HF. With 3 tfac, the Sc atom has moved 2.8 Å from its site, and is already partly removed. tfac is trifluoroacetylacetonate. By a learned potential, the surface with 3 tfac on its Sc atom and 3 F fewer is metastable by about 2.7 eV. Its own record lists a doubt.", "r²SCAN+rVV10": 0.84, "HSE06-D3(BJ)": 1.04, "rev-vdW-DF2": 1.01, "RPBE": 1.73, "ωB97M-V": 0.86}], "agreement": {"margin": 0.03, "all methods but RPBE": {"on_each_member's_sign": {"agree": 3, "disagree": 0}, "on_each_pair's_order": {"agree": 3, "disagree": 0}}, "all methods": {"on_each_member's_sign": {"agree": 2, "disagree": 1}, "on_each_pair's_order": {"agree": 2, "disagree": 1}}, "HSE06-D3(BJ) against r²SCAN+rVV10": {"on_each_member's_sign": {"agree": 3, "disagree": 0}, "on_each_pair's_order": {"agree": 3, "disagree": 0}, "mean_difference": 0.18, "mean_absolute_difference_as_percent_of_the_mean_size": 22.9, "mean_absolute_difference_in_changes_between_members_as_percent_of_their_mean_size": 6.2}, "rev-vdW-DF2 against r²SCAN+rVV10": {"on_each_member's_sign": {"agree": 3, "disagree": 0}, "on_each_pair's_order": {"agree": 3, "disagree": 0}, "mean_difference": 0.23, "mean_absolute_difference_as_percent_of_the_mean_size": 29.2, "mean_absolute_difference_in_changes_between_members_as_percent_of_their_mean_size": 6.2}, "ωB97M-V against r²SCAN+rVV10": {"on_each_member's_sign": {"agree": 3, "disagree": 0}, "on_each_pair's_order": {"agree": 3, "disagree": 0}, "mean_difference": -0.0667, "mean_absolute_difference_as_percent_of_the_mean_size": 10.2, "mean_absolute_difference_in_changes_between_members_as_percent_of_their_mean_size": 7.2}, "RPBE against r²SCAN+rVV10": {"on_each_member's_sign": {"agree": 2, "disagree": 1}, "on_each_pair's_order": {"agree": 2, "disagree": 1}, "mean_difference": 1.19, "mean_absolute_difference_as_percent_of_the_mean_size": 151.7, "mean_absolute_difference_in_changes_between_members_as_percent_of_their_mean_size": 27.8}}}, {"quantity": "the energy for the atom to leave with its ligands, in eV", "methods_and_checks": ["A model of a step in thermal atomic layer etching. Materials and reagents are varied systematically, so this pair needn't be a known or workable etch. Each value is the energy of its equation's right side less the left, so a large positive one is a very unfavourable step. What isn't in square brackets is a gas. Each gas is the one written molecule, though some would condense or form dimers, as those of Al and Ga do strongly. Plane-wave PAW DFT, with no zero-point terms. Learned potentials proposed the structures, r²SCAN+rVV10 converged them, and any other method is a single point on those. RPBE has no dispersion term, so can put a state that dispersion binds, as it does a large adsorbed molecule, far too high. This sort missed our check against the temperatures at which chlorosilanes and TiCl₄ begin to etch fluoride powders, which tests only an order. Over 17 cases, the energy of an atom's whole removal from one flat face in r²SCAN+rVV10 put 28 of 38 like pairs (74%) in the measured order, where the mark was 75% and chance gives 50%. Those cases rest on seven slabs, and no other ligand or sort of surface was tested. With two or more ligands on the atom, one search alone can miss a far lower form. "], "members": [{"member": "1", "note": "[Sc with 1 tfac] → [vacancy] + ScF₂(tfac). In r²SCAN+rVV10 the vacancy can heal by 0.5 eV. Its own record lists a doubt.", "r²SCAN+rVV10": 5.32, "HSE06-D3(BJ)": 5.67, "rev-vdW-DF2": 4.86, "RPBE": 3.84, "ωB97M-V": 5.41}, {"member": "2", "note": "[Sc with 2 tfac] → [vacancy] + ScF(tfac)₂. By a learned potential, the surface with 2 tfac on its Sc atom and 2 F fewer is metastable by about 1.3 eV. In r²SCAN+rVV10 the vacancy can heal by 0.5 eV. Its own record lists a doubt.", "r²SCAN+rVV10": 4.51, "HSE06-D3(BJ)": 4.63, "rev-vdW-DF2": 3.94, "RPBE": 1.91, "ωB97M-V": 4.65}, {"member": "3", "note": "[Sc with 3 tfac] → [vacancy] + Sc(tfac)₃. With 3 tfac, the Sc atom has moved 2.8 Å from its site, and is already partly removed. By a learned potential, the surface with 3 tfac on its Sc atom and 3 F fewer is metastable by about 2.7 eV. In r²SCAN+rVV10 the vacancy can heal by 0.5 eV. Its own record lists a doubt.", "r²SCAN+rVV10": 3.45, "HSE06-D3(BJ)": 3.35, "rev-vdW-DF2": 2.81, "RPBE": 0.34, "ωB97M-V": 3.46}], "agreement": {"margin": 0.03, "all methods but RPBE": {"on_each_member's_sign": {"agree": 3, "disagree": 0}, "on_each_pair's_order": {"agree": 3, "disagree": 0}}, "all methods": {"on_each_member's_sign": {"agree": 3, "disagree": 0}, "on_each_pair's_order": {"agree": 3, "disagree": 0}}, "HSE06-D3(BJ) against r²SCAN+rVV10": {"on_each_member's_sign": {"agree": 3, "disagree": 0}, "on_each_pair's_order": {"agree": 3, "disagree": 0}, "mean_difference": 0.123, "mean_absolute_difference_as_percent_of_the_mean_size": 4.3, "mean_absolute_difference_in_changes_between_members_as_percent_of_their_mean_size": 24.1}, "rev-vdW-DF2 against r²SCAN+rVV10": {"on_each_member's_sign": {"agree": 3, "disagree": 0}, "on_each_pair's_order": {"agree": 3, "disagree": 0}, "mean_difference": -0.557, "mean_absolute_difference_as_percent_of_the_mean_size": 12.6, "mean_absolute_difference_in_changes_between_members_as_percent_of_their_mean_size": 9.6}, "ωB97M-V against r²SCAN+rVV10": {"on_each_member's_sign": {"agree": 3, "disagree": 0}, "on_each_pair's_order": {"agree": 3, "disagree": 0}, "mean_difference": 0.08, "mean_absolute_difference_as_percent_of_the_mean_size": 1.8, "mean_absolute_difference_in_changes_between_members_as_percent_of_their_mean_size": 7.0}, "RPBE against r²SCAN+rVV10": {"on_each_member's_sign": {"agree": 3, "disagree": 0}, "on_each_pair's_order": {"agree": 3, "disagree": 0}, "mean_difference": -2.4, "mean_absolute_difference_as_percent_of_the_mean_size": 54.1, "mean_absolute_difference_in_changes_between_members_as_percent_of_their_mean_size": 87.2}}}, {"quantity": "the energy of the whole removal from this site, in eV", "methods_and_checks": ["A model of a step in thermal atomic layer etching. Materials and reagents are varied systematically, so this pair needn't be a known or workable etch. Each value is the energy of its equation's right side less the left, so a large positive one is a very unfavourable step. What isn't in square brackets is a gas. Each gas is the one written molecule, though some would condense or form dimers, as those of Al and Ga do strongly. Plane-wave PAW DFT, with no zero-point terms. Learned potentials proposed the structures, r²SCAN+rVV10 converged them, and any other method is a single point on those. RPBE has no dispersion term, so can put a state that dispersion binds, as it does a large adsorbed molecule, far too high. This sort missed our check against the temperatures at which chlorosilanes and TiCl₄ begin to etch fluoride powders, which tests only an order. Over 17 cases, the energy of an atom's whole removal from one flat face in r²SCAN+rVV10 put 28 of 38 like pairs (74%) in the measured order, where the mark was 75% and chance gives 50%. Those cases rest on seven slabs, and no other ligand or sort of surface was tested. With two or more ligands on the atom, one search alone can miss a far lower form. "], "members": [{"member": "1", "note": "[surface] + Htfac → [vacancy] + ScF₂(tfac) + HF. In r²SCAN+rVV10 the vacancy can heal by 0.5 eV. Its own record lists a doubt.", "r²SCAN+rVV10": 4.22, "HSE06-D3(BJ)": 4.68, "rev-vdW-DF2": 4.05, "RPBE": 3.99, "ωB97M-V": 4.21}, {"member": "2", "note": "[surface] + 2 Htfac → [vacancy] + ScF(tfac)₂ + 2 HF. In r²SCAN+rVV10 the vacancy can heal by 0.5 eV. Its own record lists a doubt.", "r²SCAN+rVV10": 3.84, "HSE06-D3(BJ)": 4.28, "rev-vdW-DF2": 3.79, "RPBE": 3.92, "ωB97M-V": 3.75}, {"member": "3", "note": "[surface] + 3 Htfac → [vacancy] + Sc(tfac)₃ + 3 HF. In r²SCAN+rVV10 the vacancy can heal by 0.5 eV. Its own record lists a doubt.", "r²SCAN+rVV10": 3.6, "HSE06-D3(BJ)": 4.05, "rev-vdW-DF2": 3.66, "RPBE": 4.08, "ωB97M-V": 3.41}], "agreement": {"margin": 0.03, "all methods but RPBE": {"on_each_member's_sign": {"agree": 3, "disagree": 0}, "on_each_pair's_order": {"agree": 3, "disagree": 0}}, "all methods": {"on_each_member's_sign": {"agree": 3, "disagree": 0}, "on_each_pair's_order": {"agree": 1, "disagree": 2}}, "HSE06-D3(BJ) against r²SCAN+rVV10": {"on_each_member's_sign": {"agree": 3, "disagree": 0}, "on_each_pair's_order": {"agree": 3, "disagree": 0}, "mean_difference": 0.45, "mean_absolute_difference_as_percent_of_the_mean_size": 11.6, "mean_absolute_difference_in_changes_between_members_as_percent_of_their_mean_size": 3.2}, "rev-vdW-DF2 against r²SCAN+rVV10": {"on_each_member's_sign": {"agree": 3, "disagree": 0}, "on_each_pair's_order": {"agree": 3, "disagree": 0}, "mean_difference": -0.0533, "mean_absolute_difference_as_percent_of_the_mean_size": 2.4, "mean_absolute_difference_in_changes_between_members_as_percent_of_their_mean_size": 37.1}, "ωB97M-V against r²SCAN+rVV10": {"on_each_member's_sign": {"agree": 3, "disagree": 0}, "on_each_pair's_order": {"agree": 3, "disagree": 0}, "mean_difference": -0.0967, "mean_absolute_difference_as_percent_of_the_mean_size": 2.5, "mean_absolute_difference_in_changes_between_members_as_percent_of_their_mean_size": 29.0}, "RPBE against r²SCAN+rVV10": {"on_each_member's_sign": {"agree": 3, "disagree": 0}, "on_each_pair's_order": {"agree": 1, "disagree": 2}, "mean_difference": 0.11, "mean_absolute_difference_as_percent_of_the_mean_size": 6.8, "mean_absolute_difference_in_changes_between_members_as_percent_of_their_mean_size": 114.5}}}, {"quantity": "the energy of the whole removal from the bulk crystal, in eV", "methods_and_checks": ["A model of a step in thermal atomic layer etching. Materials and reagents are varied systematically, so this pair needn't be a known or workable etch. Each value is the energy of its equation's right side less the left, so a large positive one is a very unfavourable step. What isn't in square brackets is a gas. Each gas is the one written molecule, though some would condense or form dimers, as those of Al and Ga do strongly. Plane-wave PAW DFT, with no zero-point terms. Learned potentials proposed the structures, r²SCAN+rVV10 converged them, and any other method is a single point on those. RPBE has no dispersion term, so can put a state that dispersion binds, as it does a large adsorbed molecule, far too high. This sort missed our check against the temperatures at which chlorosilanes and TiCl₄ begin to etch fluoride powders, which tests only an order. Over 17 cases, the energy of an atom's whole removal from one flat face in r²SCAN+rVV10 put 28 of 38 like pairs (74%) in the measured order, where the mark was 75% and chance gives 50%. Those cases rest on seven slabs, and no other ligand or sort of surface was tested. With two or more ligands on the atom, one search alone can miss a far lower form. "], "members": [{"member": "1", "note": "[Sc's share of the crystal] + Htfac → ScF₂(tfac) + HF. Its own record lists a doubt.", "r²SCAN+rVV10": 2.94, "HSE06-D3(BJ)": 2.85, "rev-vdW-DF2": 2.54, "RPBE": 1.9, "ωB97M-V": 2.91}, {"member": "2", "note": "[Sc's share of the crystal] + 2 Htfac → ScF(tfac)₂ + 2 HF. Its own record lists a doubt.", "r²SCAN+rVV10": 2.56, "HSE06-D3(BJ)": 2.45, "rev-vdW-DF2": 2.27, "RPBE": 1.83, "ωB97M-V": 2.44}, {"member": "3", "note": "[Sc's share of the crystal] + 3 Htfac → Sc(tfac)₃ + 3 HF. Its own record lists a doubt.", "r²SCAN+rVV10": 2.33, "HSE06-D3(BJ)": 2.21, "rev-vdW-DF2": 2.15, "RPBE": 1.99, "ωB97M-V": 2.11}], "agreement": {"margin": 0.03, "all methods but RPBE": {"on_each_member's_sign": {"agree": 3, "disagree": 0}, "on_each_pair's_order": {"agree": 3, "disagree": 0}}, "all methods": {"on_each_member's_sign": {"agree": 3, "disagree": 0}, "on_each_pair's_order": {"agree": 1, "disagree": 2}}, "HSE06-D3(BJ) against r²SCAN+rVV10": {"on_each_member's_sign": {"agree": 3, "disagree": 0}, "on_each_pair's_order": {"agree": 3, "disagree": 0}, "mean_difference": -0.107, "mean_absolute_difference_as_percent_of_the_mean_size": 4.1, "mean_absolute_difference_in_changes_between_members_as_percent_of_their_mean_size": 4.9}, "rev-vdW-DF2 against r²SCAN+rVV10": {"on_each_member's_sign": {"agree": 3, "disagree": 0}, "on_each_pair's_order": {"agree": 3, "disagree": 0}, "mean_difference": -0.29, "mean_absolute_difference_as_percent_of_the_mean_size": 11.1, "mean_absolute_difference_in_changes_between_members_as_percent_of_their_mean_size": 36.1}, "ωB97M-V against r²SCAN+rVV10": {"on_each_member's_sign": {"agree": 3, "disagree": 0}, "on_each_pair's_order": {"agree": 3, "disagree": 0}, "mean_difference": -0.123, "mean_absolute_difference_as_percent_of_the_mean_size": 4.7, "mean_absolute_difference_in_changes_between_members_as_percent_of_their_mean_size": 31.1}, "RPBE against r²SCAN+rVV10": {"on_each_member's_sign": {"agree": 3, "disagree": 0}, "on_each_pair's_order": {"agree": 1, "disagree": 2}, "mean_difference": -0.703, "mean_absolute_difference_as_percent_of_the_mean_size": 26.9, "mean_absolute_difference_in_changes_between_members_as_percent_of_their_mean_size": 114.8}}}]}